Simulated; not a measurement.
{"material": "amorphous SiO₂/largely crystalline HfO₂ with an oxide layer of Ga", "family": "dipole layers between amorphous silica and largely crystalline hafnia", "design": {"dopant": "Ga", "codopant": null, "share": 50}, "added_cations_1e14_per_cm2": {"Ga": 7.26}, "method": "Learned potentials made this structure. NEP89 quenched the two films, and PET-MAD relaxed them, and then, with every mass set to 25 u, melted the middle of the stack at 5000 K, held it at 3200 K for 4.5 ps, cooled it to 1400 K in 9 ps and then to 100 K, and relaxed it. r²SCAN at 500 eV (PAW, Γ point, dipole correction) then relaxed it for up to 12 steps, towards 0.12 eV/Å. Atoms tagged 0 stayed where the potentials put them, and those tagged 2 moved as one body. The undoped stacks' and crystalline oxides' values were calculated beforehand in the DFT code, with the same PAW files. A threshold shift is the vacuum step of a blank, which is the same stack with a layer of HfO₂, less this stack's.", "check_against_measurements": "This method missed its check: for six elements, differences between mean shifts were 0.32 V off, where 0.25 was allowed and predicting no change gives 0.44. That supports a large change's direction, and not its size. The other quantities are unchecked. No measured shift was compared for Ga.", "limits": "There is no silicon channel, gate metal or fixed charge, and the layer was put at the interface by hand. The potentials have no explicit long-range electrostatics. PET-MAD's energies favour large dipoles more than r²SCAN's do, so it probably exaggerates differences between layers. The slab's free faces can set its gap. The melt's height is fixed by an assumed volume for each oxide, which the added thickness mostly repeats.", "note": "This is one small glass. Its step scatters from glass to glass by 0.6 to 1.2 V, depending on the layer, so only the mean of many is a prediction. A state's shares are as the DFT code divides it among the atoms, and another division would give other shares.", "zero_of_the_shifts": "The blank only adds HfO₂ to HfO₂, which should shift nothing, yet its vacuum step lies 0.26 ± 0.05 V from that of the stack with no layer, for an unknown cause. So the zero of these shifts is unsure by about that much, and those from the blank were mostly more negative than the measured ones.", "threshold_shift_of_all_cells_V": {"mean": 0.137, "standard_error": 0.067, "cells": 128, "mean_from_the_stack_with_no_layer": 0.402}, "r2SCAN": {"vacuum_step_hafnia_less_silica_eV": -2.253, "slab_gap_eV": 4.018, "highest_filled_state_shares": {"Si": 0.0, "O": 0.95, "Hf": 0.03, "Ga": 0.02}, "lowest_empty_state_shares": {"Si": 0.0, "O": 0.42, "Hf": 0.57, "Ga": 0.01}, "threshold_shift_V": 0.709, "largest_force_left_eV_per_angstrom": 0.117, "dopants": {"Ga": {"effective_coordination_number": 4.23, "oxygen_bond_angstrom": 1.859, "share_of_its_oxygens_on_Si": 0.15, "share_of_its_oxygens_on_Hf": 0.81}}, "Si_O_Si_bridges": 45, "oxygens_on_one_Si": 6, "O_O_bonds": 0}, "structure_from_the_learned_potentials": {"cell_angstrom": [10.5, 10.5, 29.0], "elements": "Si O Si Si Si O O O O Si O O Si O O O O O Si O O Si O O Si Si O Si O Si O O O O Si O O Si O Si O O O Si Si O Si Si Si O Si O O O Si O O O O O O O O Si O O O O O Si O O Hf O Hf O O O O O O Hf O O O Hf Hf O Hf O O Hf Hf Hf O O Hf O Hf O O Hf Hf Hf O Hf O O O Hf O O Hf Hf Hf O O O O O O Hf O O Hf O O O O O O O O O O Hf O O Hf Hf O O O O O Ga O O O O O O O O Ga Ga Ga Ga O Ga O Ga Ga O", "tags": "00001001110001000001110011011001110110111000011011000011100110111100100022121212221221212222211121112112212222112212212112211122222111111211111111111111111111111111", "positions_angstrom": [[8.664, 9.329, 6.462], [10.185, 8.838, 6.401], [7.684, 6.596, 6.315], [7.259, 2.282, 8.74], [8.896, 7.297, 11.133], [2.057, 10.131, 6.383], [5.978, 1.662, 7.947], [2.778, 5.155, 11.018], [4.014, 7.228, 12.139], [2.808, 2.382, 9.303], [9.453, 3.037, 5.468], [3.985, 9.291, 7.858], [4.941, 5.082, 6.488], [9.997, 10.07, 9.949], [10.035, 4.465, 7.717], [1.264, 8.725, 8.446], [8.048, 9.364, 7.982], [1.68, 3.224, 8.514], [7.469, 8.053, 8.781], [3.103, 9.601, 12.894], [3.591, 7.243, 9.57], [2.743, 0.345, 13.916], [6.226, 5.941, 5.972], [8.746, 0.332, 5.851], [5.299, 4.349, 9.392], [3.908, 6.276, 10.834], [8.416, 2.32, 7.625], [9.09, 0.648, 10.822], [4.196, 3.175, 9.527], [5.539, 1.998, 6.401], [4.389, 0.881, 6.131], [0.846, 6.254, 12.327], [10.018, 7.385, 9.923], [7.921, 1.371, 9.925], [3.386, 0.126, 7.172], [2.258, 1.932, 10.741], [0.386, 4.829, 10.143], [2.026, 5.938, 6.335], [8.381, 10.487, 12.084], [4.317, 8.829, 12.168], [6.781, 3.708, 9.322], [6.88, 1.986, 5.478], [7.811, 8.13, 5.713], [4.512, 8.522, 9.159], [0.859, 4.606, 8.631], [10.184, 1.738, 11.335], [1.141, 2.113, 11.893], [1.22, 8.806, 6.825], [1.253, 4.97, 11.495], [5.258, 5.4, 10.624], [9.922, 4.499, 6.088], [8.8, 5.603, 5.692], [1.813, 5.718, 7.936], [5.887, 7.891, 8.64], [0.736, 7.848, 12.514], [1.088, 3.658, 12.392], [8.138, 10.203, 18.396], [4.932, 5.23, 8.091], [3.539, 5.602, 5.869], [1.382, 8.613, 11.2], [1.642, 1.25, 13.145], [0.9, 5.006, 5.572], [4.642, 9.316, 10.625], [0.437, 8.749, 9.84], [7.671, 8.053, 10.388], [9.629, 8.198, 12.314], [4.967, 3.49, 6.177], [1.839, 7.519, 6.082], [1.021, 8.055, 14.079], [8.409, 1.913, 6.054], [7.998, 6.759, 7.929], [3.024, 1.074, 8.416], [6.229, 5.281, 22.006], [7.341, 3.531, 21.716], [4.366, 0.118, 19.436], [10.062, 0.029, 21.518], [0.678, 8.706, 16.943], [7.672, 1.782, 23.53], [9.691, 5.853, 14.81], [4.863, 1.779, 23.482], [10.061, 3.524, 21.514], [3.565, 0.028, 23.105], [5.836, 8.886, 15.897], [2.093, 0.028, 21.713], [7.343, 0.033, 21.716], [5.47, 4.541, 15.996], [0.978, 1.778, 21.995], [6.024, 5.302, 19.849], [0.979, 8.778, 21.998], [2.421, 8.78, 23.528], [2.42, 1.781, 23.521], [8.817, 3.529, 23.103], [0.979, 5.277, 21.996], [10.102, 3.57, 19.414], [3.5, 4.822, 16.482], [2.079, 0.052, 15.334], [6.23, 8.783, 22.004], [2.727, 7.179, 18.108], [9.989, 6.828, 19.16], [6.136, 5.87, 14.358], [4.813, 0.031, 21.522], [4.331, 7.044, 19.449], [2.095, 5.271, 17.761], [8.816, 0.031, 23.105], [7.674, 5.28, 23.532], [10.168, 7.624, 15.477], [10.115, 1.78, 23.474], [4.864, 5.28, 23.481], [2.091, 7.028, 21.714], [6.227, 1.782, 22.005], [5.6, 7.052, 17.923], [1.116, 3.415, 17.991], [3.566, 7.028, 23.106], [3.563, 3.528, 23.105], [9.79, 0.221, 19.357], [10.06, 7.028, 21.514], [4.863, 8.778, 23.478], [3.46, 5.098, 19.315], [2.42, 5.278, 23.527], [0.231, 0.8, 17.658], [2.698, 0.024, 18.143], [8.819, 7.029, 23.106], [7.673, 8.785, 23.532], [0.704, 1.726, 19.938], [4.767, 3.546, 19.453], [8.716, 2.056, 19.332], [4.812, 7.029, 21.521], [10.115, 5.277, 23.471], [4.812, 3.529, 21.523], [2.092, 3.53, 21.71], [10.115, 8.774, 23.474], [7.19, 0.471, 14.423], [0.393, 8.803, 19.642], [5.894, 8.845, 19.799], [5.926, 1.76, 19.93], [6.649, 8.819, 17.917], [5.77, 3.269, 17.769], [7.341, 7.032, 21.722], [7.111, 1.646, 18.084], [8.148, 5.362, 13.749], [3.427, 2.049, 19.302], [8.79, 5.08, 19.211], [7.192, 5.237, 16.693], [4.202, 0.935, 14.282], [5.568, 8.934, 13.263], [1.833, 1.684, 18.365], [5.797, 3.016, 14.956], [8.424, 5.951, 11.855], [0.271, 6.288, 17.398], [8.065, 7.936, 14.361], [3.362, 8.832, 19.807], [8.277, 3.464, 13.708], [0.768, 5.314, 19.851], [9.638, 9.697, 15.106], [6.251, 7.665, 14.556], [0.499, 10.367, 16.1], [7.466, 2.286, 14.799], [8.43, 9.722, 13.706], [8.077, 2.051, 16.499], [7.198, 5.775, 18.402], [8.213, 7.478, 18.382], [1.937, 8.835, 18.374], [5.522, 10.334, 14.694], [5.633, 0.16, 17.838]]}, "structure_after_r2SCAN": {"cell_angstrom": [10.5, 10.5, 29.0], "elements": "Si O Si Si Si O O O O Si O O Si O O O O O Si O O Si O O Si Si O Si O Si O O O O Si O O Si O Si O O O Si Si O Si Si Si O Si O O O Si O O O O O O O O Si O O O O O Si O O Hf O Hf O O O O O O Hf O O O Hf Hf O Hf O O Hf Hf Hf O O Hf O Hf O O Hf Hf Hf O Hf O O O Hf O O Hf Hf Hf O O O O O O Hf O O Hf O O O O O O O O O O Hf O O Hf Hf O O O O O Ga O O O O O O O O Ga Ga Ga Ga O Ga O Ga Ga O", "tags": "00001001110001000001110011011001110110111000011011000011100110111100100022121212221221212222211121112112212222112212212112211122222111111211111111111111111111111111", "positions_angstrom": [[8.664, 9.329, 6.462], [10.185, 8.838, 6.401], [7.684, 6.596, 6.315], [7.259, 2.282, 8.74], [8.886, 7.365, 11.068], [2.057, 10.131, 6.383], [5.978, 1.662, 7.947], [2.844, 5.225, 11.157], [4.139, 7.345, 12.146], [2.815, 2.386, 9.303], [9.453, 3.037, 5.468], [3.985, 9.291, 7.858], [4.941, 5.082, 6.488], [10.04, 10.146, 9.893], [10.035, 4.465, 7.717], [1.264, 8.725, 8.446], [8.048, 9.364, 7.982], [1.68, 3.224, 8.514], [7.469, 8.053, 8.781], [3.107, 9.687, 12.872], [3.598, 7.256, 9.611], [2.663, 0.444, 13.837], [6.226, 5.941, 5.972], [8.746, 0.332, 5.851], [5.302, 4.364, 9.397], [3.968, 6.328, 10.89], [8.416, 2.32, 7.625], [9.128, 0.724, 10.74], [4.191, 3.197, 9.54], [5.539, 1.998, 6.401], [4.389, 0.881, 6.131], [0.871, 6.309, 12.389], [10.0, 7.45, 9.87], [7.888, 1.358, 9.903], [3.386, 0.126, 7.172], [2.277, 1.951, 10.758], [0.47, 4.901, 10.157], [2.026, 5.938, 6.335], [8.469, 10.556, 12.015], [4.337, 8.963, 12.116], [6.782, 3.71, 9.322], [6.88, 1.986, 5.478], [7.811, 8.13, 5.713], [4.512, 8.522, 9.159], [0.859, 4.606, 8.631], [10.167, 1.89, 11.187], [1.104, 2.172, 11.845], [1.22, 8.806, 6.825], [1.296, 5.036, 11.538], [5.292, 5.424, 10.629], [9.922, 4.499, 6.088], [8.8, 5.603, 5.692], [1.813, 5.718, 7.936], [5.887, 7.891, 8.64], [0.684, 7.903, 12.511], [1.114, 3.695, 12.398], [8.073, 10.967, 18.296], [4.932, 5.23, 8.091], [3.539, 5.602, 5.869], [1.347, 8.654, 11.2], [1.442, 1.219, 13.101], [0.9, 5.006, 5.572], [4.619, 9.405, 10.566], [0.439, 8.798, 9.823], [7.655, 8.14, 10.38], [9.579, 8.185, 12.298], [4.967, 3.49, 6.177], [1.839, 7.519, 6.082], [0.954, 8.264, 14.052], [8.409, 1.913, 6.054], [7.998, 6.759, 7.929], [3.024, 1.074, 8.416], [6.134, 6.111, 21.798], [7.246, 4.361, 21.507], [4.318, 0.894, 19.226], [9.968, 0.859, 21.31], [0.346, 9.263, 17.107], [7.577, 2.612, 23.321], [9.48, 6.298, 14.638], [4.768, 2.608, 23.273], [9.966, 4.354, 21.306], [3.47, 0.858, 22.896], [5.781, 9.439, 15.756], [1.998, 0.858, 21.504], [7.248, 0.863, 21.508], [5.397, 5.122, 15.775], [0.883, 2.608, 21.787], [5.963, 6.064, 19.649], [0.884, 9.608, 21.789], [2.326, 9.609, 23.319], [2.325, 2.611, 23.312], [8.722, 4.358, 22.894], [0.884, 6.107, 21.788], [10.044, 4.423, 19.196], [3.461, 5.522, 16.243], [2.13, 0.098, 15.312], [6.135, 9.612, 21.796], [2.602, 7.924, 17.944], [10.032, 7.72, 18.771], [6.124, 6.352, 14.14], [4.718, 0.861, 21.313], [4.248, 7.796, 19.259], [2.062, 5.993, 17.507], [8.722, 0.861, 22.896], [7.579, 6.11, 23.324], [9.99, 8.036, 15.368], [10.02, 2.609, 23.266], [4.769, 6.11, 23.272], [1.997, 7.858, 21.506], [6.132, 2.612, 21.797], [5.555, 7.82, 17.797], [1.081, 4.18, 17.791], [3.471, 7.858, 22.898], [3.468, 4.358, 22.896], [9.755, 1.025, 19.155], [9.965, 7.857, 21.306], [4.768, 9.608, 23.269], [3.406, 5.847, 19.078], [2.325, 6.108, 23.318], [0.208, 1.518, 17.426], [2.623, 0.788, 17.973], [8.724, 7.859, 22.897], [7.578, 9.615, 23.323], [0.645, 2.544, 19.727], [4.716, 4.317, 19.24], [8.685, 2.88, 19.087], [4.717, 7.859, 21.313], [10.02, 6.107, 23.262], [4.717, 4.359, 21.314], [1.997, 4.36, 21.501], [10.02, 9.604, 23.265], [7.091, 0.955, 14.235], [0.39, 9.64, 19.572], [5.841, 9.658, 19.611], [5.856, 2.548, 19.732], [6.608, 9.58, 17.727], [5.702, 3.965, 17.548], [7.246, 7.862, 21.513], [7.059, 2.373, 17.918], [8.049, 5.578, 13.584], [3.375, 2.827, 19.076], [8.768, 5.94, 18.953], [7.035, 5.979, 16.507], [4.048, 1.265, 14.049], [5.604, 9.26, 13.148], [1.766, 2.458, 18.162], [5.789, 3.622, 14.688], [8.391, 5.986, 11.69], [0.199, 6.838, 17.052], [8.063, 8.542, 14.514], [3.325, 9.606, 19.611], [8.399, 3.716, 13.524], [0.71, 6.171, 19.6], [9.747, 10.229, 14.955], [6.297, 8.107, 14.535], [0.513, 10.849, 16.04], [7.385, 2.734, 14.611], [8.416, 10.237, 13.735], [7.998, 2.636, 16.305], [7.141, 6.557, 18.199], [8.197, 8.25, 18.059], [1.891, 9.606, 18.274], [5.44, 10.746, 14.436], [5.571, 0.904, 17.622]]}, "run_times": ["melt and quench of 2 cells with the learned potential PET-MAD, 64 runs (164 atoms): 2,658 to 6,344 s each on 4 vCPUs (AMD EPYC, Intel Xeon).", "r²SCAN relaxation, 128 runs (164 atoms): 89 to 1,094 s each on 16 vCPUs (AMD EPYC, Intel Xeon).", "HSE06 single point, 4 runs (164 atoms): 358 to 728 s each on 16 vCPUs (AMD EPYC, Intel Xeon)."]}